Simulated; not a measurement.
{"formula": "SrCo2(AsO4)2", "space_group": "P-1", "property": "electric field gradients and quadrupole couplings", "method": {"name": "r²SCAN+U (U = 2.3 eV on Co)", "program": "dft", "known_error": "In our tests on 74 crystals, none a known magnet or with a U, 83 quadrupole couplings lay typically 10% from the measured ones, but small ones can be far off, and in four salts with nearly degenerate d orbitals Fe's Mössbauer splittings were mostly 1.6 to 3 times too large."}, "notes": ["The gradients are for atoms at rest. Vzz is the tensor's principal value of largest size. A coupling is the size of eQVzz/h, for the isotope's tabulated quadrupole moment Q (Stone, IAEA, INDC(NDS)-0833, 2021). A site's number counts its element's sites in the structure's order.", "The gradients are those of the magnetic state, whose order, uneven filling of the orbitals or slight distortion can give a site a gradient or an asymmetry that the structure's symmetry forbids. Where it makes a site's atoms differ, the largest is given. An NQR line leaves out the hyperfine field of that order, which would split it.", "The remaining notes are on the crystal's structure and ground state.", "In our tests on oxides, the gap in r²SCAN with a U missed measured ones by 0.5 eV on average, and was about as often too wide as too narrow.", "r²SCAN+U can choose the wrong magnetic order, or give one to a crystal that really has none."], "caution": "Some of these results are doubtful; see the notes after them.", "values": {"sites": {"Sr": {"Vzz_1e21_V_per_m2": -7.27, "asymmetry": 0.97, "isotope": "87Sr", "quadrupole_coupling_size_MHz": 53.6, "highest_NQR_line_MHz": 8.22}, "Co1": {"Vzz_1e21_V_per_m2": -8.6, "asymmetry": 0.89, "isotope": "59Co", "quadrupole_coupling_size_MHz": 87.3, "highest_NQR_line_MHz": 17.1}, "Co2": {"Vzz_1e21_V_per_m2": -6.76, "asymmetry": 0.87, "isotope": "59Co", "quadrupole_coupling_size_MHz": 68.6, "highest_NQR_line_MHz": 13.5}, "As1": {"Vzz_1e21_V_per_m2": 4.82, "asymmetry": 0.73, "Vzz_axis": "at 82° to its shortest bond (to O)", "isotope": "75As", "quadrupole_coupling_size_MHz": 36.3, "highest_NQR_line_MHz": 19.7}, "As2": {"Vzz_1e21_V_per_m2": -7.54, "asymmetry": 0.33, "Vzz_axis": "towards a neighbouring O", "isotope": "75As", "quadrupole_coupling_size_MHz": 56.7, "highest_NQR_line_MHz": 28.9}, "O1": {"Vzz_1e21_V_per_m2": 11.8, "asymmetry": 0.8, "isotope": "17O", "quadrupole_coupling_size_MHz": 7.28, "highest_NQR_line_MHz": 1.99}, "O2": {"Vzz_1e21_V_per_m2": 12.0, "asymmetry": 0.19, "isotope": "17O", "quadrupole_coupling_size_MHz": 7.43, "highest_NQR_line_MHz": 2.21}, "O3": {"Vzz_1e21_V_per_m2": 13.0, "asymmetry": 0.39, "isotope": "17O", "quadrupole_coupling_size_MHz": 8.05, "highest_NQR_line_MHz": 2.35}, "O4": {"Vzz_1e21_V_per_m2": 11.0, "asymmetry": 0.42, "isotope": "17O", "quadrupole_coupling_size_MHz": 6.83, "highest_NQR_line_MHz": 1.99}, "O5": {"Vzz_1e21_V_per_m2": 12.1, "asymmetry": 0.18, "isotope": "17O", "quadrupole_coupling_size_MHz": 7.47, "highest_NQR_line_MHz": 2.23}, "O6": {"Vzz_1e21_V_per_m2": 13.5, "asymmetry": 0.16, "isotope": "17O", "quadrupole_coupling_size_MHz": 8.34, "highest_NQR_line_MHz": 2.49}, "O7": {"Vzz_1e21_V_per_m2": 12.0, "asymmetry": 0.05, "isotope": "17O", "quadrupole_coupling_size_MHz": 7.42, "highest_NQR_line_MHz": 2.22}, "O8": {"Vzz_1e21_V_per_m2": 13.0, "asymmetry": 0.37, "isotope": "17O", "quadrupole_coupling_size_MHz": 8.07, "highest_NQR_line_MHz": 2.36}}}, "structure": {"cell": {"a": 5.676, "b": 7.008, "c": 9.482, "alpha": 106.72, "beta": 106.86, "gamma": 98.77}, "sites": [["Sr", "2i", 0.1946, 0.2433, 0.4495], ["Co", "2i", 0.0835, 0.8011, 0.9427], ["Co", "2i", 0.3322, 0.2411, 0.8515], ["As", "2i", 0.1585, 0.6815, 0.2605], ["As", "2i", 0.4566, 0.7766, 0.7972], ["O", "2i", 0.0397, 0.319, 0.9148], ["O", "2i", 0.0526, 0.8416, 0.3841], ["O", "2i", 0.1009, 0.4418, 0.2642], ["O", "2i", 0.2487, 0.9309, 0.8078], ["O", "2i", 0.2383, 0.0757, 0.1341], ["O", "2i", 0.3802, 0.6282, 0.6108], ["O", "2i", 0.4134, 0.657, 0.9252], ["O", "2i", 0.4721, 0.7703, 0.2956]], "relaxed_in": "r²SCAN+U (U = 2.3 eV on Co)", "starting_structure": "a calculated one from the Materials Project"}, "ground_state": {"method": "r²SCAN+U", "program": "dft", "energy_above_hull_meV_per_atom": 0, "magnetic_order": "antiferromagnetic"}, "notes_on_the_results": {"notes": ["By Löwdin's projections, As1's p orbital along the axis of Vzz holds 0.66 electrons, and the two across it 0.67 each on average; As2's p orbital along the axis of Vzz holds 0.68 electrons, and the two across it 0.67 each on average. These counts move charge from anions to cations, so they compare only between sites with like neighbours, and to about 0.03 electron. In our tests an imbalance of under 0.2 electron followed the gradient poorly.", "Where the asymmetry is near 1, Vzz's sign and axis say little.", "The remaining notes are on the crystal's structure and ground state.", "The electrons with a U may settle in several states, and this is the lowest that a search found in this cell."]}, "run_times": {"this_property": ["r²SCAN+U single point with electric field gradients (52 atoms, 72 k-points, spin-polarised): 4.7 min on 16 vCPUs (AMD EPYC).", "r²SCAN+U single point (52 atoms, 72 k-points, spin-polarised): 6.9 min on 16 vCPUs (AMD EPYC).", "Together these used 3.1 vCPU-hours."]}}